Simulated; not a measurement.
{"formula": "Ba13Sr3", "space_group": "Amm2", "property": "relaxed structure and formation energy", "method": {"name": "r²SCAN", "program": "dft", "known_error": "On alloys and other crystals with few anions or none in our tests, it missed measured formation enthalpies by 0.05 eV per atom and volumes by 1.5% on average. Its competing phases and elements may have used any of our builds. Put on one zero, their energies agreed within 0.13 meV per atom in nine of ten, but about one magnetic run in fifty ended in another state."}, "notes": ["A learned potential took the relaxation's first steps, and DFT finished it. No distortion of lower symmetry was looked for, except any that an order of spins or orbitals brings, so the crystal may be unstable against one.", "The hull is built from a list of measured and predicted phases of these elements, in the same method. Most of those were relaxed by a learned potential and then loosely by DFT, which in a few left the potential's cell as it was.", "The states at the Fermi level are averaged over about 0.1 eV.", "A label such as Ba1 counts that element's sites, in the structure's order.", "The formation energy is relative to bcc Ba and fcc Sr (ferromagnetic in r²SCAN, unlike the real metal; the moments lower that metal by about 8 meV per Sr atom).", "Our list of phases has no other structure of this formula, so none was compared."], "caution": "Some of these results are doubtful; see the notes after them.", "structure": {"cell": {"a": 9.107, "b": 14.488, "c": 15.772}, "sites": [["Ba", "2a", 0, 0, 0.0002], ["Ba", "2a", 0, 0, 0.4917], ["Ba", "2b", 0.5, 0, 0.0001], ["Ba", "4c", 0.2511, 0, 0.7431], ["Ba", "4d", 0, 0.2473, 0.1645], ["Ba", "4e", 0.5, 0.2493, 0.1622], ["Ba", "8f", 0.2516, 0.2505, 0.4123], ["Sr", "2b", 0.5, 0, 0.4913], ["Sr", "4c", 0.2522, 0, 0.249]], "relaxed_in": "r²SCAN", "before_relaxation": {"source": "a calculated one from the Alexandria database", "space_group": "Amm2", "cell": {"a": 8.841, "b": 14.571, "c": 15.32}, "sites": [["Ba", "2a", 0, 0, 0.0001], ["Ba", "2a", 0, 0, 0.4945], ["Ba", "2b", 0.5, 0, 0], ["Ba", "4c", 0.2508, 0, 0.7457], ["Ba", "4d", 0, 0.2473, 0.1645], ["Ba", "4e", 0.5, 0.2487, 0.1637], ["Ba", "8f", 0.2502, 0.2481, 0.4138], ["Sr", "2b", 0.5, 0, 0.4949], ["Sr", "4c", 0.2507, 0, 0.2484]]}}, "values": {"formation_energy_eV_per_atom": -0.061, "energy_above_hull_meV_per_atom": 0, "cohesive_energy_eV_per_atom": 2.05, "band_gap_eV": 0.0, "states_at_fermi_level_per_eV_per_atom": 0.4, "unenhanced_sommerfeld_coefficient_mJ_per_K2_per_mol_of_atoms": 0.93, "density_g_per_cm3": 3.27, "volume_Å3_per_atom": 65.03, "magnetic_order": "ferromagnetic", "kind_of_order_is_decided_in_this_method": false, "net_moment_μB_per_formula_unit": 0.42, "dimensions_of_bonding": 3, "is_polar": true, "nearest_neighbours_Å": {"Ba–Ba": 4.42, "Sr–Sr": 4.44, "Ba–Sr": 4.45}, "neighbours": {"Ba1, Ba3, Ba5 and Ba7": "10 Ba at 4.42 to 4.65 Å and 2 Sr at 4.45 to 4.55 Å [anticuboctahedron]", "Ba2": "4 Sr (2 at 4.46 and 2 at 4.55 Å) and 8 Ba (4 at 4.47, 2 at 4.56 and 2 at 4.58 Å) [anticuboctahedron]", "Ba4": "11 Ba at 4.47 to 4.65 Å and 1 Sr at 4.57 Å [anticuboctahedron]", "Ba6": "9 Ba at 4.42 to 4.55 Å and 3 Sr (2 at 4.47 and 1 at 4.52 Å) [anticuboctahedron]", "Sr1": "2 Sr at 4.44 Å and 10 Ba at 4.45 to 4.57 Å [anticuboctahedron]", "Sr2": "3 Sr (1 at 4.44, 1 at 4.51 and 1 at 4.59 Å) and 9 Ba at 4.45 to 4.55 Å [anticuboctahedron]"}, "lowest_mixture_of_other_formulas": [{"formula": "Ba13Sr2", "space_group": "P-1", "share_of_atoms": 0.933, "formation_energy_eV_per_atom": -0.022, "structure_is_from": "Alexandria"}, {"formula": "BaSr17", "space_group": "C2/m", "share_of_atoms": 0.067, "formation_energy_eV_per_atom": -0.006, "structure_is_by_analogy": true}], "energy_above_that_mixture_meV_per_atom": -40}, "notes_on_the_results": {"notes": ["The relaxed crystal is itself among the listed phases, one from Alexandria.", "The magnetic order is undecided, since no order with opposed spins was tried. DFT often gives a metal weak moments that the real one lacks, so this one's may not be real."]}, "run_times": {"relaxation_and_ground_state": ["The learned potential PET-MAD, first guess at the structure, which DFT may not use (16 atoms): 13 s on 4 vCPUs (AMD EPYC).", "r²SCAN single point, 2 runs (16 atoms): 32 s (32 k-points, light settings) and 82 s (16 k-points, spin-polarised) on 4 vCPUs (AMD EPYC).", "r²SCAN single point, 2 runs (16 atoms, 32 k-points, spin-polarised, light settings): 30 to 40 s each on 16 vCPUs (AMD EPYC).", "r²SCAN relaxation, 5 runs (16 atoms): from 20 s (36 k-points, 2 steps) to 94 s (48 k-points, spin-polarised, 5 steps) on 16 vCPUs (AMD EPYC), summing to 5.2 min.", "r²SCAN single point with band energies (16 atoms, 96 k-points, bands at 67 k-points, spin-polarised): 2.4 min on 16 vCPUs (AMD EPYC).", "Together these used 2.5 vCPU-hours."]}}